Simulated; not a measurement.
{"formula": "CaZnGe", "space_group": "P-6m2", "property": "band gap", "method": {"name": "HSE06, without phonons or spin–orbit coupling", "program": "dft", "known_error": "In our tests HSE06 closed several narrow gaps, of up to 0.3 eV, and an optical one of 0.75 eV. A zero can also be false where the real crystal has a lower symmetry."}, "caution": "The crystal's structure or ground state is in some doubt; see the notes after the results.", "structure": {"cell": {"a": 4.229, "c": 12.68}, "sites": [["Ca", "1a", 0, 0, 0], ["Ca", "2g", 0, 0, 0.3347], ["Zn", "1d", "1/3", "2/3", 0.5], ["Zn", "2i", "2/3", "1/3", 0.1663], ["Ge", "1f", "2/3", "1/3", 0.5], ["Ge", "2h", "1/3", "2/3", 0.1718]], "relaxed_in": "r²SCAN", "starting_structure": "a calculated one from the Open Quantum Materials Database"}, "values": {"band_gap_eV": 0.0}, "ground_state": {"method": "r²SCAN", "program": "dft", "energy_above_hull_meV_per_atom": 19, "band_gap_eV": 0.0, "magnetic_order": "none"}, "notes_on_the_results": {"notes": ["The remaining notes are on the crystal's structure and ground state.", "The crystal lies 19 meV per atom above another structure of this formula, one from the Materials Project in space group P6_3/mmc."]}, "run_times": {"this_property": ["HSE06 single point with band energies (9 atoms, 147 k-points, bands at 7 k-points): 2.1 min on 16 vCPUs (AMD EPYC)."]}}